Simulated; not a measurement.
{"formula": "Ti3VSn2N2", "space_group": "P3m1", "property": "Mössbauer parameters", "of": {"nucleus": "119Sn"}, "method": {"name": "r²SCAN", "program": "dft", "known_error": "In our tests its isomer shifts missed 27 measured ones by 0.12 mm/s on average, and its splittings were typically a quarter off, and too large for tin(II)."}, "notes": ["The parameters are for atoms at rest. Velocities are for the γ ray of 23.87 keV. The splitting has the sign of eQVzz, for the excited level's tabulated quadrupole moment Q of −132 mb (Stone, IAEA, INDC(NDS)-0833, 2021). A site's number counts its element's sites in the structure's order.", "The hyperfine field rests on the calculated magnetic order, leaves out its orbital and dipolar parts, and isn't given as a value. At Sb in Pd₂MnSb it was 15% too large (Phys. Rev. C 13, OSTI 7362589).", "The isomer shift is against CaSnO₃ or SnO₂, from the density at the nucleus by a straight line that is fitted to the measured shifts of 27 sites. How well it ranks similar crystals hasn't been tested.", "Spin–orbit coupling is left out, which can move the gradients at and beside Sn. In our tests it moved some heavy elements' by next to nothing, and Bi's in Bi₂Se₃ by over half.", "The gradients are those of the magnetic state, whose order, uneven filling of the orbitals or slight distortion can give a site a gradient or an asymmetry that the structure's symmetry forbids.", "A range runs over a site's atoms, which the magnetic state makes differ.", "The remaining notes are on the crystal's structure and ground state.", "r²SCAN can give a metal moments that are too large, or that the real one lacks, and can choose the wrong order."], "caution": "The crystal's structure or ground state is in some doubt; see the notes after the results.", "structure": {"cell": {"a": 3.156, "c": 13.185}, "sites": [["Ti", "1a", 0, 0, 0], ["Ti", "1a", 0, 0, 0.3503], ["Ti", "1b", "1/3", "2/3", 0.5086], ["V", "1b", "1/3", "2/3", 0.8524], ["Sn", "1a", 0, 0, 0.6843], ["Sn", "1b", "1/3", "2/3", 0.1758], ["N", "1c", "2/3", "1/3", 0.4297], ["N", "1c", "2/3", "1/3", 0.923]], "relaxed_in": "r²SCAN", "starting_structure": "a calculated one, made by putting other elements into a structure from the Materials Project or the Crystallography Open Database and relaxing it with the learned potential PET-OMat"}, "values": {"sites": {"Sn1": {"isomer_shift_mm_per_s": 2.0, "quadrupole_splitting_mm_per_s": 2.28, "Vzz_1e21_V_per_m2": -27.6, "asymmetry": {"from": 0.01, "to": 0.03}, "Vzz_axis": "along c", "contact_hyperfine_field_T": null}, "Sn2": {"isomer_shift_mm_per_s": 2.03, "quadrupole_splitting_mm_per_s": 2.28, "Vzz_1e21_V_per_m2": -27.5, "asymmetry": 0.0, "Vzz_axis": "along c", "contact_hyperfine_field_T": null}}, "mean_isomer_shift_mm_per_s": 2.02}, "ground_state": {"method": "r²SCAN", "program": "dft", "energy_above_hull_meV_per_atom": 67, "magnetic_order": "antiferromagnetic"}, "notes_on_the_results": {"notes": ["At Sn1 the calculation gives a contact hyperfine field of size 0.2 to 6.9 T.", "At Sn2 the calculation gives a contact hyperfine field of size 0.7 to 1.9 T.", "By Löwdin's projections, Sn1's valence shell holds 1.45 s and 2.94 p electrons, of which the p orbital along the axis of Vzz holds 1.25 electrons, and the two across it 0.84 each on average; Sn2's valence shell holds 1.45 s and 2.96 p electrons, of which the p orbital along the axis of Vzz holds 1.26 electrons, and the two across it 0.85 each on average. These counts move charge from anions to cations, so they compare only between sites with like neighbours, and to about 0.03 electron. In our tests such counts followed large changes of a gradient, but not always those of about 10%. In a few test crystals an s electron was worth about +3.6 mm/s of shift, and a p electron −0.4.", "The remaining notes are on the crystal's structure and ground state.", "In its magnetic order, a distortion shifts atoms by up to 0.02 Å, which is averaged out in the structure that is given."]}, "run_times": {"this_property": ["r²SCAN single point with electric field gradients, 2 runs (32 atoms, spin-polarised): 3.9 min (144 k-points) and 14 min (240 k-points) on 16 vCPUs (AMD EPYC).", "r²SCAN single point (32 atoms, 400 k-points, spin-polarised): 38 min on 16 vCPUs (AMD EPYC).", "Together these used 15 vCPU-hours."]}}